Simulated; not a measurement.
{"formula": "Zr4C2PS", "space_group": "P-6m2", "property": "Bader charges", "method": {"name": "r²SCAN, with Bader's analysis of the density", "program": "our DFT code", "known_error": "In our tests on over 100 crystals, our DFT code's and VASP's mean charges of an element differed by 0.01 e in the median, and by about 0.3 e at most, in perchlorates, where our DFT code's match a calculation with all the electrons."}, "notes": ["A Bader charge is not an oxidation state: in a salt it's usually smaller, and in an alloy it also counts how the atoms share the space.", "Our own script averages the atoms' charges, and gives any maximum of the density on a bond between two like atoms of a non-metal or metalloid to those atoms.", "Electrons between the atoms, as in an electride, count as an atom's unless the density has a maximum there."], "values": {"mean_charges_e": {"Zr": 1.84, "C": -2.17, "P": -1.58, "S": -1.41}, "mean_basin_volumes_Å3": {"Zr": 12.7, "C": 15.4, "P": 22.2, "S": 21.7}}, "structure": {"cell": {"a": 3.445, "c": 12.199}, "sites": [["Zr", "2g", 0, 0, 0.351], ["Zr", "2h", "1/3", "2/3", 0.1458], ["C", "2i", "2/3", "1/3", 0.2514], ["P", "1a", 0, 0, 0], ["S", "1d", "1/3", "2/3", 0.5]], "relaxed_in": "r²SCAN", "starting_structure": "a calculated one from the Open Quantum Materials Database"}, "ground_state": {"method": "r²SCAN", "program": "our DFT code", "energy_above_hull_meV_per_atom": 29, "magnetic_order": "none"}, "run_times": {"this_property": ["Our DFT code, r²SCAN single point with Bader charges (8 atoms, 784 k-points): 21 s on 4 vCPUs (AMD EPYC)."]}}